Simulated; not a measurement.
{"formula": "La2Rh5P2", "space_group": "P4/mmm", "property": "relaxed structure and formation energy", "method": {"name": "r²SCAN", "program": "dft", "known_error": "On compounds other than oxides and halides in our tests, it missed measured formation enthalpies by 0.06 eV per atom and volumes by 1.6% on average. Its competing phases and elements may have used any of our builds. Put on one zero, their energies agreed within 0.13 meV per atom in nine of ten, but about one magnetic run in fifty ended in another state."}, "notes": ["A learned potential took the relaxation's first steps, and DFT finished it. No distortion of lower symmetry was looked for, except any that an order of spins or orbitals brings, so the crystal may be unstable against one.", "The hull is built from a list of measured and predicted phases of these elements, in the same method. Most of those were relaxed by a learned potential and then loosely by DFT, which in a few left the potential's cell as it was.", "In our tests the cohesive energies of 22 transition metals missed by 0.4 eV per atom on average, and a compound carries its elements' errors in proportion.", "The states at the Fermi level are averaged over about 0.1 eV.", "A label such as La1 counts that element's sites, in the structure's order.", "The formation energy is relative to double hcp La, fcc Rh and black P (measured enthalpies usually start from red P or else from white P, which lies higher).", "Our list of phases has no other structure of this formula, so none was compared."], "structure": {"cell": {"a": 4.17, "c": 9.088}, "sites": [["La", "1a", 0, 0, 0], ["La", "1b", 0, 0, 0.5], ["Rh", "1c", 0.5, 0.5, 0], ["Rh", "4i", 0, 0.5, 0.2396], ["P", "2h", 0.5, 0.5, 0.339]], "relaxed_in": "r²SCAN", "before_relaxation": {"source": "a calculated one from the Alexandria database", "space_group": "P4/mmm", "cell": {"a": 4.192, "c": 9.083}, "sites": [["La", "1a", 0, 0, 0], ["La", "1b", 0, 0, 0.5], ["Rh", "1c", 0.5, 0.5, 0], ["Rh", "4i", 0, 0.5, 0.2409], ["P", "2h", 0.5, 0.5, 0.3444]]}}, "values": {"formation_energy_eV_per_atom": -1.011, "energy_above_hull_meV_per_atom": 46, "cohesive_energy_eV_per_atom": 5.66, "band_gap_eV": 0.0, "states_at_fermi_level_per_eV_per_atom": 0.26, "unenhanced_sommerfeld_coefficient_mJ_per_K2_per_mol_of_atoms": 0.6, "density_g_per_cm3": 8.98, "volume_Å3_per_atom": 17.56, "magnetic_order": "none", "dimensions_of_bonding": 3, "is_polar": false, "nearest_neighbours_Å": {"Rh–P": 2.27, "La–Rh": 2.95}, "neighbours": {"La1": "12 Rh (4 at 2.95 and 8 at 3.01 Å) [cuboctahedron]", "La2": "8 Rh at 3.15 Å and 8 P at 3.29 Å [distorted LaP₈ cube]", "Rh1": "4 La at 2.95 Å, 8 Rh at 3.01 Å and 2 P at 3.08 Å", "Rh2": "2 P at 2.27 Å (133° apart), 6 Rh (4 at 2.95 and 2 at 3.01 Å) and 4 La (2 at 3.01 and 2 at 3.15 Å)", "P": "5 Rh (4 at 2.27 and 1 at 3.08 Å) and 4 La at 3.29 Å"}, "lowest_mixture_of_other_formulas": [{"formula": "LaRh3P", "space_group": "I4mm", "share_of_atoms": 0.556, "formation_energy_eV_per_atom": -0.977, "structure_is_from": "Alexandria"}, {"formula": "LaRh2P", "space_group": "Cmcm", "share_of_atoms": 0.444, "formation_energy_eV_per_atom": -1.157, "structure_is_from": "OQMD"}], "energy_above_that_mixture_meV_per_atom": 46}, "notes_on_the_results": {"notes": ["Through its 8 P, La2 shares faces with 4 La, and edges with 4 La. That count leaves out Rh.", "No lower state came from starting with parallel spins."]}, "run_times": {"relaxation_and_ground_state": ["The learned potential PET-MAD, first guess at the structure, which DFT may not use (9 atoms): 13 s on 4 vCPUs (Intel Xeon).", "r²SCAN single point, 5 runs (9 atoms): from 7 s (196 k-points, light settings) to 15 s (576 k-points) on 4 vCPUs (Intel Xeon), summing to 56 s.", "r²SCAN relaxation (9 atoms, 294 k-points, 7 steps): 40 s on 4 vCPUs (Intel Xeon).", "r²SCAN single point with band energies (9 atoms, 294 k-points, bands at 144 k-points): 5 s on 16 vCPUs (AMD EPYC).", "Together these used 8.6 vCPU-minutes."]}}